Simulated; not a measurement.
{"title": "Selective deposition: MoCl₅ [molybdenum pentachloride] on a layer of the inhibitor SiMe₃(NMe₂) [(dimethylamino)trimethylsilane] on Ru(0001), with a quarter layer of O in hcp hollows (2×2)", "layer": {"each_molecule_binds_by": "SiMe₃(NMe₂) → SiC₃H₉* + C₂H₆N*", "molecules_in_the_full_cell": 2, "molecules_per_nm2": 1.1, "note": "The layer is taken as given here, whether or not it would form and last at a process's temperature."}, "notation": "A star marks what is bound to the surface, and an inhibitor's group is written as its formula in square brackets.", "series": [{"series": "Selective deposition: MoCl₅ [molybdenum pentachloride] on a layer of SiMe₃(NMe₂) [(dimethylamino)trimethylsilane] on each surface", "what_changes": "the surface"}, {"series": "Selective deposition: each precursor on a layer of SiMe₃(NMe₂) [(dimethylamino)trimethylsilane] on Ru(0001), with a quarter layer of O in hcp hollows (2×2)", "what_changes": "the precursor"}, {"series": "Selective deposition: MoCl₅ [molybdenum pentachloride] on a layer of each inhibitor on Ru(0001), with a quarter layer of O in hcp hollows (2×2)", "what_changes": "the inhibitor"}], "method": {"slab": "The slab was cut from the bulk crystal, with 4 atomic layers. The lowest 2 are held at the bulk's places. Its pattern was then repeated in a wider cell. Learned potentials proposed the layer's packing. For this record DFT relaxed all but the 56 held atoms of the slab's 163 (Ru₁₁₂Si₂C₁₀H₃₀N₂O₇), in a periodic cell of 14.27 by 14.27 Å at 120° (1.76 nm²) that is 25 Å high. Those atoms and that height are the full layer's.", "dft": "Plane-wave PAW DFT, with a cutoff of 540 eV (around which the plane waves fade out), a 2×2 mesh of k-points shifted from Γ by 0.5 and 0.5 of a step, Gaussian smearing of 0.2 eV and a dipole correction. Each gas is one molecule in a box, at the same cutoff. Structures were converged on r²SCAN+rVV10's own forces, to 0.05 eV/Å, or at worst 0.1, unless a doubt says otherwise, by our optimiser, in which a learned potential only chooses the next point. Each energy is then a single point with a search for lower electronic states, magnetic ones included. The values in optB88-vdW and rev-vdW-DF2 are such single points on r²SCAN+rVV10's structures, and not those methods' own minima or saddles.", "search": "The structures were proposed by the potential PET-MAD (PET-MAD-S 1.6, learned from r²SCAN without spin), with D3(BJ) added. For binding, the whole precursor was dropped on the layer from up to 32 starts, and the lowest were briefly annealed with the layer. A reaction's own start counts as bound too, unless the potential's way in to it has a hump that would hinder it. A lower start behind such a hump is noted, or listed as a reaction if it binds by over 1.8 eV. Each search's energies count from the lowest, in DFT, of a few forms of the layer alone, among them any lower one that it had itself made. These reactions were searched, unless a note says otherwise: the sort that is fastest on the clean face and up to two others, at the roomiest places that the layer leaves, and the likeliest of a few sorts of attack on the inhibitor. For each, the precursor was lowered into the layer from up to 32 starts, held with its bonds half made, and annealed. The lowest structures were climbed to saddles, or scanned along those bonds. Where the top was low, the precursor was also drawn back out by stages, to look for a higher point on its way in. DFT then converged the best path's top and its products, but didn't follow the path between them. A saddle has a negative curvature in DFT along the reacting bonds, and may have soft unstable motions besides. Where none was reached, the top is a structure that springs held, without the springs' energy, which can lie above or below the true saddle. Where the way in has a top too, the values are for the one whose free energy at 500 K is estimated to be higher, and each rate takes whichever is higher by its own method and temperature. A second learned potential also annealed some of the best structures, and its structure is used where DFT found that clearly lower. A lower pose or path, or another reaction altogether, may exist.", "states": "All of these are r²SCAN+rVV10's, unless a key names another method. An atom's number is its place in the cell, and a bonded neighbour is any atom within about 1.3 times the sum of the covalent radii, which at a saddle can be a mere contact. Energies count from the surface before the step, with any arriving gas far away. Atoms' moments are Hirshfeld's. The dipole is the whole cell's, and is positive where its positive end is on top. The room above a site is the mean distance to the inhibitors' nearest heavy atom from points 1.5, 3 and 4.5 Å above it, each counted up to 6 Å. Positions are those of the precursor and the atoms that hold it, with the vacuum along +z.", "rates": "Rates are by transition-state theory, from each named method's energies on r²SCAN+rVV10's structures, with a value for each temperature. The spread is the range of the methods' logarithms. rev-vdW-DF2 and optB88-vdW are close kin, so their agreement shows little. Gases are ideal, with their translation, rigid rotation, symmetry number and spin. Vibrations from the clean face are r²SCAN+rVV10's harmonic ones for the same sort of state without the inhibitor, so they leave out any entropy that crowding takes. Estimated vibrations come from a rule of ours, which turns a gas's rigid motions into soft vibrations and is fitted to calculated ones, so their prefactors are only typical ones. On 919 calculated states, most of them outside that fit, it misses the free energy's thermal part by 12% on average (about 13-fold in a rate at 280 °C), and by far more with bulky ligands, so it's shifted to match a like calculated state where there is one. Every site is taken to cover 0.2 nm², to match the calculated one, to ignore its neighbours and to trap each molecule that strikes it while it's empty. Desorption follows from that by detailed balance. “At once” marks a constant over kT/h, about 10¹³ s⁻¹, where this theory fails and no spread is given. A reaction's rate is how fast an unreacted site is converted for good, if that were its only reaction. A product can fall back until its by-product leaves, or until a further step uses it up, which is assumed to take a second. Only the time that a site spends unreacted is counted, so a rate can exceed that step's. The rate includes the wait for a molecule, so it can't exceed the collisions, and methods that all reach that limit may still differ on the barrier. Tunnelling, other conformers and a weakly bound molecule's free gliding are left out, so the spread isn't the whole error. These are single steps on an ideal face, and not rates of growth."}, "known_errors": ["This method's transition states missed our check against measurements: r²SCAN+rVV10 put 18 of 19, mostly of small molecules on silicon and metals, lower against the gas than experiments do, and was off by 0.38 eV on average (76% of their mean size, or 3.7 decades in a rate at 250 °C), and rev-vdW-DF2 by 0.30 eV (59%). A second check judged r²SCAN+rVV10's mean errors by pass marks that we fixed beforehand. Its measurements are mostly of small molecules, and its desorptions mostly of weakly bound ones, near 200 K. The 55 free-energy barriers to desorption from metals were 22% off, mostly too high, which passes, but is no better than guessing one value for all (rev-vdW-DF2 was 30% off, mostly too low, and misses). Without Au and Ag r²SCAN+rVV10's error is 32%, which would miss. The 31 on bare oxides and graphite were 18% off, which passes (rev-vdW-DF2 was 29% off, and misses). The 20 prefactors of desorption were 1.5 decades off, mostly too high, which only just passes, but is no better than guessing one value for all. The 16 free-energy barriers to a first reaction on metals were 26% off, mostly too low, which misses (rev-vdW-DF2 was 26% off, mostly too low, and misses). The 14 free-energy barriers to a layer's decomposition on metals were 51% off, mostly too high, which misses, and is no better than guessing one value for all (rev-vdW-DF2 was 50% off, and misses). The worst was four times too high, in a perfect layer that left its fragments no free site, and 3 more layers gave no value. The 10 chances that a precursor reacts at a collision were 4.2 decades off, too high in 8, which misses, and is no better than guessing one value for all (rev-vdW-DF2 was 4.0 decades off, too high in 8, and misses). About half of those references are our estimates from the dose that saturates a face, whereas the calculation is for its best site. The 12 chances that H₂ or CH₄ reacts at a collision with a metal were 1.6 decades off, too high in 12, which passes (rev-vdW-DF2 was 1.0 decades off, too high in 10, and passes). The 43 full layers' densities were 27% off, which misses. On metals the outcome was right for 42 of 43 molecules that react on heating, and 18 of 27 that leave whole, which misses. Another 5 of its slowest cases hadn't ended. No rate was checked for a precursor of Mo, Ru or Hf, on a native oxide, or for any precursor on a layer.", "The layer is one packing in a small periodic cell, on an ideal slab, and a missing molecule repeats in every cell. A real layer has a range of gaps, and boundaries and dirt, and can spread aside to make room. A co-reactant can also change it, as by hydrolysing a silane's remaining ligands. So these numbers don't say whether a real film grows. No barrier in a layer has been checked against a measurement.", "Forty cases on layers were searched again, from another seed and with twice the effort. In r²SCAN+rVV10, 76 bound states moved by 0.06 eV on average (5% of the binding), and three were lower by 0.2 to 0.9 eV. 126 reactions' tops moved by 0.15 eV (13% of their mean distance from the gas's level): 12 were lower by 0.2 to 1.3 eV, and 14 higher by 0.2 to 1.0. So the fastest rate at 250 °C moved over a hundredfold on 17 of 75 faces. Both searches share their potentials and their rules for sites, and can miss the same path.", "Outside the rates, energies are electronic ones, extrapolated to no smearing, with no zero-point, thermal or entropy terms and no spin–orbit coupling. They hold for this slab and coverage, and the slab's size wasn't varied for this case.", "These are calculated steps on ideal slabs, and no forecast of whether or where a film grows, even where the methods agree. A rule that we built on such steps called 22 of 50 published cases of selective deposition rightly (44%), where always saying “no selectivity” gets 25."], "on_the_full_layer": {"the_layer_alone": {"room_above_the_roomiest_site_Å": 3.5, "work_function_eV": 3.73, "dipole_e_Å": 1.38}, "binding": {"doubts": ["Some of these results are doubtful; see the notes after them."], "value": {"quantity": "adsorption energy of the whole precursor, which is negative where it binds", "eV": {"r²SCAN+rVV10": -4.31, "optB88-vdW": -3.55, "rev-vdW-DF2": -3.52}, "agreement": "The slab's 3 methods with dispersion agree on the sign, and span 0.79 eV, or 18% of r²SCAN+rVV10's value."}, "held_by": "bonding of its Mo to the face's O, bonding of its Mo to the face's Ru and bonding of its Cl to the face's Ru", "shortest_distances_Å": {"its Cl to the face's Ru": 2.41, "its Mo to the face's Ru": 2.78, "its Mo to the face's O": 2.08}, "height_of_its_Mo_above_the_undisturbed_layer's_highest_heavy_atom_Å": -1.3, "bader_charge_of_the_bound_molecule_e": -0.97, "notes_on_the_results": {"doubts": ["The search moved inhibitors by up to 2.3 Å across the face, and the energies include that. No barrier to those moves was calculated, so the layer may block more than this shows."]}}, "reactions": [{"sort": "scission of its Mo–Cl bond", "equation": "MoCl₅ → MoCl₄* + Cl*", "outcome": "DFT converged a saddle, which in the learned potential leads from the whole precursor to the products.", "doubts": ["Some of these results are doubtful; see the notes after them."], "values": [{"quantity": "energy of the saddle, from the layer and the gas apart", "eV": {"r²SCAN+rVV10": -3.91, "optB88-vdW": -3.15, "rev-vdW-DF2": -3.13}, "agreement": "The slab's 3 methods with dispersion agree on the sign, and span 0.78 eV, or 20% of r²SCAN+rVV10's value."}, {"quantity": "barrier, from the bound precursor to the saddle", "eV": {"r²SCAN+rVV10": 0.4, "optB88-vdW": 0.4, "rev-vdW-DF2": 0.39}, "agreement": "The slab's 3 methods with dispersion span 0.01 eV, or 3% of r²SCAN+rVV10's value."}, {"quantity": "that top less the same reaction's on the clean face, each from its own reactants apart, in its own cell and at its own best site, which needn't be the same one", "eV": {"r²SCAN+rVV10": 0.3, "optB88-vdW": 0.34, "rev-vdW-DF2": 0.35}, "agreement": "The slab's 3 methods with dispersion agree on the sign, and span 0.05 eV, or 17% of r²SCAN+rVV10's value."}, {"quantity": "reaction energy with all the products on the surface, from the layer and the gas apart", "eV": {"r²SCAN+rVV10": -4.82, "optB88-vdW": -3.89, "rev-vdW-DF2": -3.9}, "agreement": "The slab's 3 methods with dispersion agree on the sign, and span 0.93 eV, or 19% of r²SCAN+rVV10's value."}], "states": [{"state": "the reaction's top", "energy_eV": -3.91, "lengths_Å": {"Mo164–Cl165": 2.98, "Mo164–O114": 2.05, "Cl165–Ru93": 2.86}, "height_of_its_Mo_above_the_undisturbed_layer's_highest_heavy_atom_Å": -1.4, "bonded_neighbours_Å": {"Ru93": "O114 2.08, 9 Ru at 2.55 to 2.90", "O114": "Ru86 2.01, Ru101 2.06, Ru93 2.08, Mo164 2.05", "Mo164": "O114 2.05, Cl166 2.36, Cl168 2.36, Cl169 2.44, Cl167 2.51, Cl165 2.98, Ru86 2.71", "Cl165": "Ru107 2.40, Ru104 2.74, Mo164 2.98"}, "bader_charges_e": {"Ru93": 0.26, "O114": -1.02, "Mo164": 1.71, "Cl165": -0.53}, "moments_muB": {"cell": 1.7, "Ru93": 0.01, "O114": 0.01, "Mo164": 1.67, "Cl165": 0.02}, "work_function_eV": 4.69, "dipole_e_Å": 0.42}, {"state": "the products on the surface", "energy_eV": -4.82, "lengths_Å": {"Mo164–Cl165": 4.36, "Mo164–O114": 1.96, "Cl165–Ru93": 2.6}, "height_of_its_Mo_above_the_undisturbed_layer's_highest_heavy_atom_Å": -1.5, "bonded_neighbours_Å": {"Ru93": "O114 2.12, 9 Ru at 2.56 to 2.87, Cl165 2.60", "O114": "Mo164 1.96, Ru86 2.05, Ru101 2.08, Ru93 2.12", "Mo164": "O114 1.96, Cl166 2.34, Cl167 2.38, Cl168 2.44, Cl169 2.45, Ru86 2.60", "Cl165": "Ru90 2.45, Ru104 2.47, Ru93 2.60"}, "bader_charges_e": {"Ru93": 0.28, "O114": -1.01, "Mo164": 1.71, "Cl165": -0.47}, "moments_muB": {"cell": 1.53, "Ru93": -0.02, "O114": 0.01, "Mo164": 1.62, "Cl165": 0.0}, "work_function_eV": 4.3, "dipole_e_Å": 0.78}], "positions_Å": {"the reaction's top": "Ru86 4.57 7.38 12.32; Ru93 4.01 4.63 12.35; Ru98 5.07 9.99 12.27; Ru100 2.60 9.13 12.39; Ru101 6.75 5.55 12.46; Ru104 1.57 3.80 12.32; Ru107 2.01 6.42 12.28; Ru109 7.09 8.26 12.34; O114 5.07 5.91 13.60; Mo164 4.47 7.27 15.02; Cl165 2.22 5.41 14.44; Cl166 5.12 5.66 16.62; Cl167 3.98 9.64 14.39; Cl168 3.01 8.01 16.71; Cl169 6.75 8.11 14.81"}, "notes_on_the_results": {"doubts": ["The search moved inhibitors by up to 2.4 Å across the face, and the energies include that. No barrier to those moves was calculated, so the layer may block more than this shows."]}}, {"sort": "the reaction of a pose as DFT relaxed it", "equation": "MoCl₅ → its products* (Mo–Cl parted)", "outcome": "A pose that the learned potential had reached from the gas, with springs keeping the precursor whole, reacted as DFT relaxed it. No barrier before that pose was searched for.", "values": [{"quantity": "reaction energy with all the products on the surface, from the layer and the gas apart", "eV": {"r²SCAN+rVV10": -3.33, "optB88-vdW": -2.8, "rev-vdW-DF2": -2.65}, "agreement": "The slab's 3 methods with dispersion agree on the sign, and span 0.68 eV, or 20% of r²SCAN+rVV10's value."}], "states": [{"state": "the products on the surface", "energy_eV": -3.33, "height_of_its_Mo_above_the_undisturbed_layer's_highest_heavy_atom_Å": -0.8, "bonded_neighbours_Å": {"Mo164": "O114 1.93, Cl167 2.30, Cl168 2.32, Cl169 2.34, Cl165 2.54, Cl166 2.79"}, "bader_charges_e": {"Mo164": 1.95}, "moments_muB": {"cell": 1.94, "Mo164": 1.54}, "work_function_eV": 4.76, "dipole_e_Å": 0.36}]}], "not_searched": ["No further reaction was searched, since in the learned potential the precursor reacts freely with the face itself."], "note_on_the_rates": "The bound precursor hardly leaves at these temperatures, so its metal is taken up however slowly it then reacts.", "rates": {"celsius": [250, 400, 550], "gas_pressure_Pa": 10, "log10_collisions_with_a_site_per_second": [4.1, 4.1, 4.0], "the_whole_molecule": {"vibrations": "estimated", "entropy_of_adsorption_J_per_mol_K_at_400_C_and_1_bar": -208, "desorption": {"log10_prefactor_per_second_at_400_C": 18.8, "arrhenius_activation_energy_eV_at_400_C": {"r²SCAN+rVV10": 4.22, "rev-vdW-DF2": 3.44, "optB88-vdW": 3.47}, "log10_rate_constant_per_second": {"r²SCAN+rVV10": [-21.9, -12.9, -7.1], "rev-vdW-DF2": [-14.4, -7.0, -2.3], "optB88-vdW": [-14.7, -7.2, -2.5], "spread": [7.5, 5.9, 4.8]}}, "log10_share_of_sites_taken_if_it_did_not_react": {"r²SCAN+rVV10": [0.0, 0.0, 0.0], "rev-vdW-DF2": [0.0, 0.0, 0.0], "optB88-vdW": [0.0, 0.0, 0.0], "spread": [0.0, 0.0, 0.0]}}, "reactions": [{"equation": "MoCl₅ → MoCl₄* + Cl*", "note": "By r²SCAN+rVV10 at 550 °C its product mostly falls back, so its rate rests on the assumed further step, and would be higher if that is quicker.", "vibrations": "from the clean face and estimated", "over_its_transition_state_from_the_bound_molecule": {"log10_prefactor_per_second_at_400_C": 13.2, "arrhenius_activation_energy_eV_at_400_C": {"r²SCAN+rVV10": 0.45, "rev-vdW-DF2": 0.45, "optB88-vdW": 0.46}, "log10_rate_constant_per_second": {"r²SCAN+rVV10": [8.8, 9.8, 10.4], "rev-vdW-DF2": [8.9, 9.9, 10.5], "optB88-vdW": [8.8, 9.7, 10.4], "spread": [0.1, 0.2, 0.1]}}, "log10_reverse_rate_constant_per_second": {"r²SCAN+rVV10": [3.7, 5.7, 6.9], "rev-vdW-DF2": [5.1, 6.7, 7.8], "optB88-vdW": [5.3, 6.9, 7.9], "spread": [1.6, 1.2, 1.0]}, "log10_rate_of_first_reaching_its_product_per_site_per_second": {"r²SCAN+rVV10": [4.1, 4.1, 4.0], "rev-vdW-DF2": [4.1, 4.1, 4.0], "optB88-vdW": [4.1, 4.1, 4.0], "spread": [0.0, 0.0, 0.0]}, "log10_rate_per_site_per_second_if_it_were_the_only_reaction": {"r²SCAN+rVV10": [4.1, 3.8, 3.4], "rev-vdW-DF2": [3.7, 3.1, 2.7], "optB88-vdW": [3.3, 2.8, 2.4], "spread": [0.8, 1.0, 1.0]}}, {"equation": "MoCl₅ → its products* (Mo–Cl parted)", "note": "No barrier was found on the path to its product. By r²SCAN+rVV10 at 250 °C its product mostly falls back, so its rate rests on the assumed further step, and would be higher if that is quicker.", "vibrations": "estimated", "log10_rate_per_site_per_second_if_it_were_the_only_reaction": {"r²SCAN+rVV10": [-9.2, -7.0, -5.6], "rev-vdW-DF2": [-8.2, -6.2, -5.0], "optB88-vdW": [-7.1, -5.3, -4.2], "spread": [2.1, 1.7, 1.4]}}]}}, "on_the_layer_with_one_molecule_missing": {"the_layer_alone": {"room_above_the_roomiest_site_Å": 5.6, "work_function_eV": 4.4, "dipole_e_Å": 0.73}, "binding": {"value": {"quantity": "adsorption energy of the whole precursor, which is negative where it binds", "eV": {"r²SCAN+rVV10": -4.69, "optB88-vdW": -3.97, "rev-vdW-DF2": -3.92}, "agreement": "The slab's 3 methods with dispersion agree on the sign, and span 0.77 eV, or 16% of r²SCAN+rVV10's value."}, "held_by": "bonding of its Mo to the face's O, bonding of its Mo to the face's Ru and bonding of its Cl to the face's Ru", "shortest_distances_Å": {"its Cl to the face's Ru": 2.42, "its Mo to the face's Ru": 2.76, "its Mo to the face's O": 2.08}, "height_of_its_Mo_above_the_undisturbed_layer's_highest_heavy_atom_Å": -1.0, "bader_charge_of_the_bound_molecule_e": -0.86}, "reactions": [{"sort": "scission of its Mo–Cl bond", "equation": "MoCl₅ → MoCl₄* + Cl*", "outcome": "DFT converged a saddle. On the way in between the inhibitors, the potential found no hump that lay above both its own top of the reaction and a level 1.1 eV under the gas.", "doubts": ["Some of these results are doubtful; see the notes after them."], "values": [{"quantity": "energy of the saddle, from the layer and the gas apart", "eV": {"r²SCAN+rVV10": -4.26, "optB88-vdW": -3.54, "rev-vdW-DF2": -3.58}, "agreement": "The slab's 3 methods with dispersion agree on the sign, and span 0.72 eV, or 17% of r²SCAN+rVV10's value."}, {"quantity": "barrier, from the bound precursor to the saddle", "eV": {"r²SCAN+rVV10": 0.43, "optB88-vdW": 0.43, "rev-vdW-DF2": 0.34}, "agreement": "The slab's 3 methods with dispersion span 0.09 eV, or 21% of r²SCAN+rVV10's value."}, {"quantity": "that top less the same reaction's on the clean face, each from its own reactants apart, in its own cell and at its own best site, which needn't be the same one", "eV": {"r²SCAN+rVV10": -0.05, "optB88-vdW": -0.05, "rev-vdW-DF2": -0.1}, "agreement": "The slab's 3 methods with dispersion agree on the sign, and span 0.05 eV, about a value near zero."}, {"quantity": "reaction energy with all the products on the surface, from the layer and the gas apart", "eV": {"r²SCAN+rVV10": -5.07, "optB88-vdW": -4.16, "rev-vdW-DF2": -4.18}, "agreement": "The slab's 3 methods with dispersion agree on the sign, and span 0.91 eV, or 18% of r²SCAN+rVV10's value."}], "states": [{"state": "the reaction's top", "energy_eV": -4.26, "lengths_Å": {"Mo142–Cl143": 2.89, "Mo142–Ru106": 2.71, "Cl143–Ru103": 2.47}, "height_of_its_Mo_above_the_undisturbed_layer's_highest_heavy_atom_Å": -1.5, "bonded_neighbours_Å": {"Ru103": "O116 2.11, Cl143 2.47, 9 Ru at 2.60 to 2.79, Mo142 3.04", "Ru106": "Cl145 2.48, 9 Ru at 2.63 to 2.78, Mo142 2.71", "Mo142": "O116 2.00, Cl147 2.32, Cl145 2.37, Cl146 2.44, Cl143 2.89, Ru88 2.58, Ru106 2.71, Ru103 3.04", "Cl143": "Ru103 2.47, Ru92 2.59, Mo142 2.89"}, "bader_charges_e": {"Ru103": 0.26, "Ru106": 0.01, "Mo142": 1.6, "Cl143": -0.49}, "moments_muB": {"cell": 1.18, "Ru103": 0.05, "Ru106": -0.06, "Mo142": 1.37, "Cl143": 0.01}, "work_function_eV": 4.93, "dipole_e_Å": 0.18}, {"state": "the products on the surface", "energy_eV": -5.07, "lengths_Å": {"Mo142–Cl143": 4.35, "Mo142–Ru106": 3.71, "Cl143–Ru103": 2.51}, "height_of_its_Mo_above_the_undisturbed_layer's_highest_heavy_atom_Å": -1.2, "bonded_neighbours_Å": {"Ru103": "O116 2.14, Cl143 2.51, 9 Ru at 2.59 to 2.79", "Ru106": "Cl145 2.46, 9 Ru at 2.58 to 2.74", "Mo142": "O116 1.99, Cl147 2.31, Cl146 2.42, Cl145 2.46, Cl144 2.48, Ru88 2.58", "Cl143": "Ru89 2.44, Ru92 2.49, Ru103 2.51"}, "bader_charges_e": {"Ru103": 0.28, "Ru106": 0.13, "Mo142": 1.71, "Cl143": -0.43}, "moments_muB": {"cell": 1.64, "Ru103": -0.03, "Ru106": -0.01, "Mo142": 1.62, "Cl143": 0.0}, "work_function_eV": 4.78, "dipole_e_Å": 0.33}], "positions_Å": {"the reaction's top": "Ru92 -0.04 8.17 12.40; Ru97 -4.13 11.75 12.41; Ru102 -6.57 10.89 12.31; Ru103 -2.50 7.32 12.40; Ru106 -1.99 10.02 12.40; Ru109 -7.14 8.27 12.27; Mo142 -3.42 9.24 14.57; Cl143 -1.24 7.34 14.53; Cl144 -7.44 8.56 14.57; Cl145 -1.54 10.67 14.76; Cl146 -5.00 11.09 14.66; Cl147 -3.83 8.55 16.74"}, "notes_on_the_results": {"doubts": ["Its saddle wasn't followed down to the reactants and the products.", "Bonds that the equation doesn't show have changed in the reaction's top (Mo142–Cl144 parted), and its energy includes that."]}}, {"sort": "the reaction of a pose as DFT relaxed it", "equation": "MoCl₅ → its products* (Mo–Cl parted)", "outcome": "A pose that the learned potential had reached from the gas, with springs keeping the precursor whole, reacted as DFT relaxed it. No barrier before that pose was searched for.", "doubts": ["Some of these results are doubtful; see the notes after them."], "values": [{"quantity": "reaction energy with all the products on the surface, from the layer and the gas apart", "eV": {"r²SCAN+rVV10": -4.57, "optB88-vdW": -3.71, "rev-vdW-DF2": -3.78}, "agreement": "The slab's 3 methods with dispersion agree on the sign, and span 0.86 eV, or 19% of r²SCAN+rVV10's value."}], "states": [{"state": "the products on the surface", "energy_eV": -4.57, "height_of_its_Mo_above_the_undisturbed_layer's_highest_heavy_atom_Å": -1.4, "bonded_neighbours_Å": {"Mo142": "O114 2.00, Cl144 2.33, Cl145 2.36, Cl146 2.51, Cl147 2.54, Ru86 2.62, Ru107 2.85, Ru93 3.05"}, "bader_charges_e": {"Mo142": 1.62}, "moments_muB": {"cell": 1.32, "Mo142": 1.5}, "work_function_eV": 4.85, "dipole_e_Å": 0.26}], "notes_on_the_results": {"doubts": ["The search moved inhibitors by up to 1.7 Å across the face, and the energies include that. No barrier to those moves was calculated, so the layer may block more than this shows."]}}], "not_searched": ["No further reaction was searched, since in the learned potential the precursor reacts freely with the face itself."], "note_on_the_rates": "The bound precursor hardly leaves at these temperatures, so its metal is taken up however slowly it then reacts.", "rates": {"celsius": [250, 400, 550], "gas_pressure_Pa": 10, "log10_collisions_with_a_site_per_second": [4.1, 4.1, 4.0], "the_whole_molecule": {"vibrations": "estimated", "entropy_of_adsorption_J_per_mol_K_at_400_C_and_1_bar": -208, "desorption": {"log10_prefactor_per_second_at_400_C": 18.8, "arrhenius_activation_energy_eV_at_400_C": {"r²SCAN+rVV10": 4.61, "rev-vdW-DF2": 3.83, "optB88-vdW": 3.88}, "log10_rate_constant_per_second": {"r²SCAN+rVV10": [-25.6, -15.7, -9.5], "rev-vdW-DF2": [-18.2, -10.0, -4.7], "optB88-vdW": [-18.7, -10.3, -5.0], "spread": [7.4, 5.7, 4.8]}}, "log10_share_of_sites_taken_if_it_did_not_react": {"r²SCAN+rVV10": [0.0, 0.0, 0.0], "rev-vdW-DF2": [0.0, 0.0, 0.0], "optB88-vdW": [0.0, 0.0, 0.0], "spread": [0.0, 0.0, 0.0]}}, "reactions": [{"equation": "MoCl₅ → MoCl₄* + Cl*", "note": "By r²SCAN+rVV10 at 400 °C its product mostly falls back, so its rate rests on the assumed further step, and would be higher if that is quicker.", "vibrations": "from the clean face and estimated", "over_its_transition_state_from_the_bound_molecule": {"log10_prefactor_per_second_at_400_C": 13.2, "arrhenius_activation_energy_eV_at_400_C": {"r²SCAN+rVV10": 0.49, "rev-vdW-DF2": 0.39, "optB88-vdW": 0.49}, "log10_rate_constant_per_second": {"r²SCAN+rVV10": [8.5, 9.6, 10.2], "rev-vdW-DF2": [9.4, 10.3, 10.8], "optB88-vdW": [8.5, 9.6, 10.2], "spread": [0.9, 0.7, 0.6]}}, "log10_reverse_rate_constant_per_second": {"r²SCAN+rVV10": [4.7, 6.4, 7.5], "rev-vdW-DF2": [6.7, 8.0, 8.8], "optB88-vdW": [6.5, 7.8, 8.7], "spread": [2.0, 1.6, 1.3]}, "log10_rate_of_first_reaching_its_product_per_site_per_second": {"r²SCAN+rVV10": [4.1, 4.1, 4.0], "rev-vdW-DF2": [4.1, 4.1, 4.0], "optB88-vdW": [4.1, 4.1, 4.0], "spread": [0.0, 0.0, 0.0]}, "log10_rate_per_site_per_second_if_it_were_the_only_reaction": {"r²SCAN+rVV10": [3.7, 3.1, 2.7], "rev-vdW-DF2": [2.7, 2.2, 2.0], "optB88-vdW": [2.0, 1.7, 1.5], "spread": [1.7, 1.4, 1.2]}}, {"equation": "MoCl₅ → its products* (Mo–Cl parted)", "note": "No barrier was found on the path to its product. By r²SCAN+rVV10 at 250 °C its product mostly falls back, so its rate rests on the assumed further step, and would be higher if that is quicker.", "vibrations": "estimated", "log10_rate_per_site_per_second_if_it_were_the_only_reaction": {"r²SCAN+rVV10": [-0.9, -0.6, -0.3], "rev-vdW-DF2": [-1.1, -0.7, -0.5], "optB88-vdW": [-2.3, -1.6, -1.2], "spread": [1.4, 1.0, 0.9]}}]}}, "run_times": ["annealing of the layer with the learned potential PET-MAD and D3(BJ), 2 runs (141 to 163 atoms): 335 to 367 s each on 16 vCPUs (Intel Xeon).", "search for the precursor's poses on the layer with the learned potential PET-MAD and D3(BJ), 2 runs (147 to 169 atoms): 949 to 1,035 s each on 16 vCPUs (AMD EPYC).", "search for the precursor's reaction in the layer with the learned potential PET-MAD and D3(BJ), 2 runs (147 to 169 atoms): 1,855 to 2,684 s each on 16 vCPUs (AMD EPYC, Intel Xeon).", "r²SCAN+rVV10 relaxation of a molecule in the DFT code, with the learned potential PET-MAD choosing the steps (6 atoms): 104 s on 8 vCPUs (AMD EPYC).", "r²SCAN+rVV10 single point of a molecule in the DFT code, with a search for lower electronic states (6 atoms): 59 s on 8 vCPUs (AMD EPYC).", "r²SCAN+rVV10 relaxation, with the learned potential PET-MAD choosing the steps, 7 runs (147 to 169 atoms): 805 to 4,189 s each on 32 vCPUs (AMD EPYC, Intel Xeon).", "anneals by molecular dynamics, and relaxations with a learned potential, and not DFT, 4 runs (147 to 169 atoms): 61 to 179 s each on one shared H100.", "r²SCAN+rVV10 single point, with a search for lower electronic states, 8 runs (147 to 169 atoms): 746 to 2,251 s each on 32 vCPUs (AMD EPYC, Intel Xeon).", "r²SCAN+rVV10 relaxation, with the learned potential PET-MAD choosing the steps, 2 runs (141 to 163 atoms): 141 to 163 s each on 16 vCPUs (Intel Xeon).", "r²SCAN+rVV10 single point, with a search for lower electronic states, 2 runs (141 to 163 atoms): 2,074 to 3,160 s each on 16 vCPUs (AMD EPYC).", "r²SCAN+rVV10 search for a saddle in the DFT code, with the learned potential PET-MAD choosing the steps, 2 runs (147 to 169 atoms): 1,382 to 3,492 s each on 32 vCPUs (AMD EPYC, Intel Xeon).", "rev-vdW-DF2 single point, with a search for lower electronic states, 2 runs (141 to 163 atoms): 1,216 to 1,481 s each on 16 vCPUs (AMD EPYC, Intel Xeon).", "optB88-vdW single point, with a search for lower electronic states, 2 runs (141 to 163 atoms): 1,127 to 2,846 s each on 16 vCPUs (AMD EPYC, Intel Xeon).", "rev-vdW-DF2 single point of a molecule in the DFT code, with a search for lower electronic states (6 atoms): 35 s on 8 vCPUs (AMD EPYC).", "optB88-vdW single point of a molecule in the DFT code, with a search for lower electronic states (6 atoms): 36 s on 8 vCPUs (AMD EPYC).", "rev-vdW-DF2 single point, with a search for lower electronic states, 8 runs (147 to 169 atoms): 361 to 1,073 s each on 32 vCPUs (AMD EPYC, Intel Xeon).", "optB88-vdW single point, with a search for lower electronic states, 8 runs (147 to 169 atoms): 376 to 1,764 s each on 32 vCPUs (AMD EPYC, Intel Xeon)."]}